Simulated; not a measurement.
{"formula": "Cs3AcSb2Te6", "space_group": "C2/m", "property": "orbital make-up of the electronic states", "method": {"name": "r²SCAN+rVV10, with Löwdin's projections of the states", "program": "our DFT code", "known_error": "In our tests on 61 crystals, our DFT code and VASP agreed within 0.05 eV on a centre and 1 point on a share nine times in ten, but another choice of orbitals often changes a share by 10 to 60% of itself, and typically moves a centre by 0.1 eV, or by 0.3 for an early metal's d and 0.7 for a metal's p."}, "notes": ["Our DFT code projects the states on free atoms' orbitals, made orthogonal by Löwdin's method, and our own script averages over energy, so counts and shares are approximate.", "A shell's centre is the mean energy of the middle 80% of its filled states, over all its element's atoms, and its marks are the means around their 10% and 90% points. Its count includes its share of the bonds, so a formally empty shell has one too.", "Energies are from the valence-band top, and states are counted down to −12 eV, or −17 for Cs 5p, Ac 6d, Sb 5s, Sb 5p, Te 5s and Te 5p. A shell may have gaps between its marks, so its centre is a mean and needn't be a level. Weight in a distant band can pull a mark far out, and the centre too.", "The shares of the highest filled and the lowest empty state are means over any states that are degenerate with them. Those within 0.3 eV can differ, since a flatter band nearby can outweigh that state.", "The rest of the states lies in shells that aren't named, such as most elements' outer s, or in no orbital, as between the atoms. Most metals' empty p shells aren't projected on, so their neighbours' counts and shares take in part of that weight.", "The empty d shell of Cs isn't projected on, so the other atoms' shares take in part of that weight.", "The d shell of Ac is wide enough to take in part of the neighbours' states, so its weight in the filled states can be too high.", "The f shell of Ac is empty in the free atom, so its count is mixed in from other states, and its weight in the filled states depends much on the projection.", "These states are calculated without spin–orbit coupling, which would split Cs 5p, Sb 5p and Te 5p.", "The remaining notes are on the crystal's structure and ground state.", "The gap in r²SCAN+rVV10 is typically 20 to 30% too narrow, by our tests.", "With spin–orbit coupling a gap in r²SCAN+rVV10 is usually too narrow, so it needn't be nearer the real one than the gap without."], "structure": {"cell": {"a": 8.021, "b": 13.884, "c": 9.283, "beta": 106.8}, "sites": [["Cs", "2a", 0, 0, 0], ["Cs", "4g", 0, 0.3402, 0], ["Ac", "2d", 0, 0.5, 0.5], ["Sb", "4h", 0, 0.1672, 0.5], ["Te", "4i", 0.2104, 0, 0.6923], ["Te", "8j", 0.2425, 0.3233, 0.6957]], "relaxed_in": "r²SCAN+rVV10", "starting_structure": "a calculated one from the Alexandria database"}, "values": {"filled_shells": {"Cs 5p": {"electrons_per_atom": 6.0, "centre_eV": -8.65, "lower_mark_eV": -9.0, "upper_mark_eV": -8.4}, "Ac 6d": {"electrons_per_atom": 1.9, "centre_eV": null, "lower_mark_eV": null, "upper_mark_eV": -0.4}, "Ac 5f": {"electrons_per_atom": 0.4, "centre_eV": -2.76, "lower_mark_eV": -10.0, "upper_mark_eV": -0.2}, "Sb 5s": {"electrons_per_atom": 2.0, "centre_eV": -8.05, "lower_mark_eV": -11.2, "upper_mark_eV": -0.9}, "Sb 5p": {"electrons_per_atom": 2.6, "centre_eV": null, "lower_mark_eV": null, "upper_mark_eV": -1.9}, "Te 5s": {"electrons_per_atom": 1.8, "centre_eV": -10.02, "lower_mark_eV": -11.1, "upper_mark_eV": -7.6}, "Te 5p": {"electrons_per_atom": 4.7, "centre_eV": -1.39, "lower_mark_eV": -3.6, "upper_mark_eV": -0.4}}, "shares_within_0.3_eV_of_the_valence_band_top_percent": {"Te 5p": 75, "Sb 5s": 14, "Ac 6d": 5, "Ac 5f": 2, "the rest": 4}, "shares_within_0.3_eV_of_the_conduction_band_bottom_percent": {"Sb 5p": 48, "Te 5p": 25, "Te 5s": 7, "Ac 6d": 5, "Ac 5f": 2, "the rest": 13}, "shares_of_the_highest_filled_state_percent": {"Te 5p": 78, "Sb 5s": 15, "Ac 5f": 3, "the rest": 3}, "shares_of_the_lowest_empty_state_percent": {"Sb 5p": 47, "Te 5p": 23, "Te 5s": 11, "Ac 5f": 2, "the rest": 18}}, "ground_state": {"method": "r²SCAN+rVV10", "program": "our DFT code", "energy_above_hull_meV_per_atom": 31, "magnetic_order": "none"}, "notes_on_the_results": {"notes": ["Part of Ac 6d lies far down, among the s bands, which pull its lower mark down to −10.3 eV, and can pull its centre too, which comes out at −2.67 eV, so neither is given as a value.", "Part of Sb 5p lies far down, among the s bands, which pull its lower mark down to −8.0 eV, and can pull its centre too, which comes out at −3.14 eV, so neither is given as a value.", "The highest energy at which Cs 5p holds most of the states is −8.32 eV, with no empty range between that and the next filled states."]}, "run_times": {"this_property": ["Our DFT code, r²SCAN+rVV10 single point with density of states (12 atoms, 48 k-points, 567-point k-mesh for the density of states): 1.9 min on 16 vCPUs (Intel Xeon)."]}}